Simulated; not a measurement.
{"formula": "CdInIO6", "space_group": "P-31c", "property": "refractive index and optical absorption", "method": {"name": "r²SCAN by independent particles, moved to HSE06's gap, without excitons, local fields, phonons or spin–orbit coupling", "program": "dft", "known_error": "In our tests on 54 crystals with direct gaps over 1.2 eV, it missed the refractive index measured below the gap by 3% on average, while Abbe numbers were about a quarter too high, and absorption near the edge was often only half the measured."}, "notes": ["If p, d or f levels of I form a band edge, spin–orbit coupling mixes them, which can brighten a weak or forbidden transition, though not one that parity forbids, and can shrink the spread between polarisations.", "The onsets share the error of HSE06's gap. In our tests on 31 oxides and halides of Zn, Cd, Ga, In, Ge, Sn or Sb, HSE06's gap was nearly always narrower than the measured one, by 0.55 eV on average.", "The remaining notes are on the crystal's structure and ground state.", "The gap of an oxide of Zn, Cd, In or tetravalent Sn in r²SCAN is often half the real one."], "values": {"refractive_index_at_long_wavelengths": 1.93, "electronic_permittivity": 3.74, "refractive_index_at_589_nm": 1.98, "refractive_index_at_589_nm_by_polarisation": {"across c": 1.99, "along c": 1.95}, "birefringence_at_long_wavelengths": 0.049, "birefringence_at_589_nm": 0.045, "abbe_number": 28, "onset_of_direct_absorption_at_1_per_μm_eV": 3.42, "onset_above_band_gap_eV": 0.57, "onset_of_direct_absorption_at_10_per_μm_eV": 4.58, "direct_absorption_at_589_nm_per_μm": 0, "efficiency_of_an_ideal_solar_cell_0.5_μm_thick_by_direct_absorption_percent": 1.6}, "structure": {"cell": {"a": 5.37, "c": 9.372}, "sites": [["Cd", "2b", 0, 0, 0], ["In", "2c", "1/3", "2/3", 0.25], ["I", "2d", "2/3", "1/3", 0.25], ["O", "12i", 0.038, 0.3817, 0.6361]], "relaxed_in": "r²SCAN", "starting_structure": "a calculated one from the Alexandria database"}, "ground_state": {"method": "r²SCAN", "program": "dft", "energy_above_hull_meV_per_atom": 0, "magnetic_order": "none"}, "notes_on_the_results": {"notes": ["Every transition is moved up by 1.08 eV, which makes the least direct gap 3.01 eV, as in HSE06. The band gap in HSE06 is 2.86 eV, and without phonons nothing is absorbed between the two.", "The transition across r²SCAN's least direct gap, at Γ, is forbidden or nearly so: its Kane energy 2|p|²/m is under 0.01 eV. The first transition at that point whose mean Kane energy is 1 eV or more lies 0.37 eV higher.", "Direct absorption that is under 1 per μm, but can still matter in a thick piece, begins at the least direct gap of 3.01 eV.", "Some polarisation reaches 1 per μm at 3.39 eV, and at 3.63 eV all of them do, a spread of 0.25 eV. By axis, it is first reached at 3.63 eV across c and 3.39 eV along c.", "Up to 10 eV, the mean ε₂, smoothed by 0.1 eV, has peaks of 2.1 at 5.7 eV and 4.3 at 8.9 eV.", "Sunlight (AM1.5G) offers 2.7 mA/cm² above the band gap of 2.86 eV, of which a film 500 nm thick on a mirror, with no reflection at its front, absorbs 0.7 by direct transitions. With only the radiative loss of a perfect absorber with that gap, a film's efficiency would be 1.6%."]}, "run_times": {"this_property": ["HSE06 single point with band energies (18 atoms, 48 k-points, bands at 2 k-points): 49 s on 16 vCPUs (Intel Xeon).", "r²SCAN single point with independent-particle optics (18 atoms, 75 k-points, 138 bands, k·p interpolation between the k-points): 72 s on 4 vCPUs (Intel Xeon).", "r²SCAN single point with independent-particle optics (18 atoms, 75 k-points, 1 k-point for the optics, 26 empty bands): 21 s on 4 vCPUs (Intel Xeon).", "Together these used 19 vCPU-minutes."]}}